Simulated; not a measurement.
{"formula": "AgCuZnSiTe4", "space_group": "I-4", "property": "point defect", "of": {"defect": "Li on Zn's site"}, "method": {"name": "r²SCAN+rVV10 supercell at one k-point, searched from several starting structures in PBEsol, corrected for its size, and set against HSE06's band edges", "program": "VASP 6.6.1, with our DFT code for the band edges and the permittivity, and pydefect 0.10.1 for the correction", "known_error": "Twenty-four acceptors' levels were 0.26 eV from measured ones on average, and mostly too deep; formation energies were 0.5 eV off for Schottky and Frenkel pairs, nearly all in halides, and a like calculation of neutral oxygen vacancies was 0.8 eV off."}, "notes": ["Charges from +1 to −1 were calculated, in a supercell of 48 atoms whose images lie 11.3 Å apart. There, at one mean-value k-point, away from Γ, VASP relaxed eight defect structures with PBEsol, and then, with r²SCAN+rVV10, the best at each charge that the defect held. A relaxation stops, often at its first step in the second functional, once it is predicted to gain under 4 meV more in the first or 8 meV in the second, and that gain is counted. One that runs out of steps may have up to 50 meV left. The size correction (after Kumagai and Oba) uses a static permittivity of 11.1 to 11.9 by axis, from our DFT code's perturbation theory with r²SCAN. That functional gives this crystal a direct gap of only 0.48 eV, so the permittivity is a rough one, from a coarse k-mesh that avoids the points of high symmetry.", "Only the nearest neighbours are listed, so longer bonds may be left out.", "The remaining notes are on the crystal's structure and ground state.", "The ground state's two gaps alone don't show whether spin–orbit coupling has inverted the bands.", "r²SCAN+rVV10 puts Cu's and Ag's filled d levels too high, so such a compound's gap is typically 0.6 to 1.1 eV too narrow, and can close.", "With spin–orbit coupling a gap in r²SCAN+rVV10 is usually too narrow, unless the bands are inverted, so it needn't be nearer the real one than the gap without."], "values": {"host_band_gap_eV": 0.98, "stable_charges": [0, -1], "transition_levels": [{"charges": "0/-1", "above_valence_band_eV": 0.04, "below_conduction_band_eV": 0.94, "kind": "shallow acceptor"}], "formation_energy_with_fermi_level_at_valence_band_top_eV": {"0": 0.28, "-1": 0.32}, "formation_energy_with_fermi_level_in_mid_gap_eV": -0.17, "growth_for_these_energies": {"favours_the_defect": "most", "chemical_potentials_from_elements_at_0_K_eV": {"Li": -1.84, "Zn": -1.06}, "in_equilibrium_with": ["the phases into which the crystal would decompose, in its place", "solid Si₂Te₃ from our own calculations", "solid SiTe₂ (structure by analogy)", "solid ZnTe from the Materials Project", "solid LiSiTe₂ (structure by analogy)"]}}, "structure": {"cell": {"a": 6.038, "c": 12.176}, "sites": [["Ag", "2a", 0, 0, 0], ["Cu", "2b", 0, 0, 0.5], ["Zn", "2c", 0, 0.5, 0.25], ["Si", "2d", 0, 0.5, 0.75], ["Te", "8g", 0.228, 0.2461, 0.6266]], "relaxed_in": "r²SCAN+rVV10", "starting_structure": "a calculated one from the Open Quantum Materials Database"}, "ground_state": {"method": "r²SCAN+rVV10", "program": "our DFT code", "energy_above_hull_meV_per_atom": 28, "magnetic_order": "none"}, "notes_on_the_results": {"notes": ["Aligned by the mean electrostatic potential, HSE06's valence-band top lies 0.36 eV below r²SCAN+rVV10's, and its conduction-band bottom 0.16 eV above r²SCAN+rVV10's, whose gap is 0.46 eV with the supercell's settings. These values leave out spin–orbit coupling, which narrows the ground state's gap by 0.17 eV. Unless it is said below, a deep level stays put while those edges move, so its depth changes by that edge's shift.", "The level (0/−1) is shallow: no deeper state of its hole was found by a search that began in PBEsol, and a hydrogen-like model with a calculated band mass of 0.4 free-electron masses binds it by roughly 0.04 eV.", "At a charge of −1, it has 4 Te at 2.74 Å, where Zn had 4 Te at 2.68 Å.", "These energies put the crystal 28 meV per atom above its competing phases of other formulas, which is within the functional's error, so it is taken as level with them, which narrows the chemical potentials' range or fixes them.", "With the Fermi level less than 0.66 eV below the conduction-band bottom its energy is below zero, so it would form until it had pushed the Fermi level back."]}, "run_times": {"this_property": ["Our DFT code, r²SCAN single point, 2 runs (8 atoms): 7 s (4×4×4 k-mesh) and 31 s (200 k-points) on 4 vCPUs (Intel Xeon).", "Our DFT code, r²SCAN single point with band energies, 3 runs (8 atoms): from 6 s (5×5×5 k-mesh, bands at 3 k-points) to 46 s (5×5×5 k-mesh, bands at 97 k-points) on 4 vCPUs, summing to 63 s.", "Our DFT code, HSE06 single point with band energies (8 atoms, 75 k-points, bands at 2 k-points): 2.1 min on 16 vCPUs (AMD EPYC).", "Our DFT code, HSE06 single point (8 atoms, 75 k-points): 58 s on 16 vCPUs (AMD EPYC).", "Our DFT code, r²SCAN DFPT permittivity and Born charges with their ground state (8 atoms, 4×4×4 k-mesh): 3.7 min on 16 vCPUs (AMD EPYC).", "Our DFT code, r²SCAN DFPT Γ-point phonons with their ground state (8 atoms, 4×4×4 k-mesh): 13 min on 16 vCPUs (AMD EPYC).", "pydefect, finite-size charge corrections, 7 runs: 2 to 3 s each on 4 vCPUs (AMD EPYC), summing to 16 s.", "Its runs, timed or not, include those on the perfect crystal, and any on an element, but not those behind its hull of competing phases."]}}